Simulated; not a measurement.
{"formula": "Ca2MgWO6", "space_group": "P2_1/c", "property": "surface energy and band edges", "of": {"face": "(1 0 -1)", "termination": "O, with O at 0.51 Å beneath it as cut"}, "method": {"name": "r²SCAN on a slab, with HSE06 for the band edges that are marked so", "program": "dft", "known_error": "In our tests on ten faces, ionisation energies were on average 0.4 eV off in HSE06 and 0.8 in r²SCAN, and up to 1.1 and 1.7 too low (MgO), and seven faces' affinities 0.3 and 0.4 eV off on average, and up to 0.9 and 1.2; the surface energy is untested."}, "notes": ["The band edges are the crystal's own, and leave out the face's states in the gap.", "The cut isn't flat, but goes round some atoms.", "The cut breaks 18.7 Ca–O (2.33 to 2.67 Å) and 9.3 Mg–O (2.08 to 2.09 Å) bonds per nm², for the two new faces together.", "The slab is bare and stoichiometric. A learned potential (PET-OMat) chose its cut and starting positions, from which r²SCAN relaxed it, with its middle held. A reconstruction may have been missed.", "The values leave out spin–orbit coupling.", "The remaining notes are on the crystal's structure and ground state.", "In a wide-gap oxide of Ti, V, Nb, Ta, Mo or W, the gap in r²SCAN is typically 0 to 15% below the measured edge of absorption, by our tests."], "caution": "Some of these results are doubtful; see the notes after them.", "values": {"surface_energy_J_per_m2": 1.33, "ionisation_energy_eV": 7.27, "electron_affinity_eV": 3.44, "ionisation_energy_hse06_eV": 8.03, "electron_affinity_hse06_eV": 3.16, "gap_at_face_eV": 3.24, "filled_surface_states_above_valence_top_eV": 0.58, "tensile_surface_stress_averaged_over_directions_N_per_m": 0.1, "outer_atoms_move_out_from_slab_middle_A": {"O": -0.05}}, "structure": {"cell": {"a": 5.402, "b": 5.556, "c": 9.396, "beta": 124.95}, "sites": [["Ca", "4e", 0.2362, 0.0509, 0.7478], ["Mg", "2a", 0, 0, 0], ["W", "2d", 0.5, 0, 0.5], ["O", "4e", 0.17, 0.1953, 0.4563], ["O", "4e", 0.2589, 0.7162, 0.4509], ["O", "4e", 0.3483, 0.0276, 0.2595]], "relaxed_in": "r²SCAN", "starting_structure": "a measured one from the Crystallography Open Database", "slab": {"atoms": 60, "thickness_A": 16.2, "surface_cell": {"a": 5.56, "b": 7.7, "gamma": 90.0}}}, "ground_state": {"method": "r²SCAN", "program": "dft", "energy_above_hull_meV_per_atom": 0, "magnetic_order": "none"}, "notes_on_the_results": {"notes": ["The surface stress isn't converged with thickness: a thinner slab gives -0.2 N/m."]}, "run_times": {"this_property": ["The learned potential PET-OMat, first guess at the structure, which DFT may not use (20 atoms): 14 s on 4 vCPUs (Intel Xeon).", "The learned potential PET-OMat, screening and relaxations of candidate slabs, 3 runs (at most 128 atoms): from 92 s (1 face) to 19 min (14 faces) on 16 vCPUs, summing to 23 min.", "r²SCAN relaxation in a fixed cell (40 atoms, 9 k-points, cell with vacuum, 8 steps): 53 s on 4 vCPUs (AMD EPYC 9R45).", "r²SCAN relaxation in a fixed cell, 7 runs (9 k-points, cell with vacuum): from 18 s (40 atoms, 6 steps) to 89 s (60 atoms, 10 steps) on 16 vCPUs, summing to 5.7 min.", "r²SCAN single point, 7 runs: from 11 s (20 atoms, 60 k-points) to 64 s (40 atoms, 12 k-points, cell with vacuum) on 4 vCPUs, summing to 4.0 min.", "r²SCAN single point, 9 runs (cell with vacuum): from 17 s (40 atoms, 9 k-points) to 62 s (60 atoms, 16 k-points) on 16 vCPUs (AMD EPYC), summing to 5.2 min.", "r²SCAN single point with band energies, 4 runs (60 atoms, cell with vacuum): from 82 s (12 k-points, bands at 22 k-points) to 2.0 min (16 k-points, bands at 38 k-points) on 16 vCPUs (AMD EPYC), summing to 6.2 min.", "r²SCAN single point with band energies, 2 runs (20 atoms, bands at 1 k-point): 9 s (24 k-points) and 14 s (36 k-points) on 4 vCPUs (AMD EPYC).", "HSE06 single point with band energies (20 atoms, 24 k-points, bands at 4 k-points): 22 s on 16 vCPUs (AMD EPYC).", "HSE06 single point, 4 runs (40 atoms, cell with vacuum): from 4.9 min (9 k-points) to 7.6 min (6 k-points) on 16 vCPUs (AMD EPYC), summing to 25 min.", "Together these used 18 vCPU-hours.", "These runs were for 4 cuts of its faces together."]}}